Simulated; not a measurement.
{"formula": "Ba2SiO4", "space_group": "Pnma", "property": "relaxed structure and ground state", "method": {"name": "r²SCAN+D4", "program": "dft", "in_general": "The crystal is relaxed with density functional theory in a plane-wave PAW code, using r²SCAN+D4, with spin. That is r²SCAN, a meta-GGA functional, with the D4 correction for dispersion forces. DFT starts from a learned potential's guess (PET-MAD or PET-OMat) where that lies near the starting structure, and from the starting structure too where the guess goes far. A few collinear magnetic orders are tried wherever a moment survives, and the relaxation keeps the starting symmetry unless such an order lowers it. All this is at 0 K, for perfectly ordered crystals, without zero-point energy, spin–orbit coupling or a Hubbard U. D4 adds an attraction between pairs of atoms, whose strength goes by their elements, their numbers of neighbours and their estimated charges, and a term for triples. For many elements the pairs' strength can change abruptly with the number of neighbours, which put steps of up to 40 meV per atom in the energies of their measured crystals as we scaled the cells. Such steps turned up with Be, Na, Mg, K, Ca, Cr, Mn, Fe, Co, Ni, Rb, Sr, Tc, Ru, Pd, In, Sn, Cs, Ba, Eu, Re, Os, Tl and Pb, though seldom with some of them. Smaller ones, of up to about 7 meV per atom, also turned up with some of the other elements, most often Mo and W."}, "notes": ["The dispersion term of r²SCAN+D4 can change abruptly with an atom's number of neighbours. As we scaled measured crystals' cells, this put steps of up to 10 meV per atom in the energies of some with Ba. We didn't check this crystal or its elements' references for such a step. One could make its cell and energy wrong."], "values": {"volume_Å3_per_atom": 15.84, "density_g_per_cm3": 5.49, "formation_energy_eV_per_atom": -3.307, "band_gap_eV": 5.43, "least_direct_gap_eV": 5.43, "magnetic_order": "none"}, "structure": {"cell": {"a": 7.505, "b": 5.782, "c": 10.221}, "sites": [["Ba", "4c", 0.0093, 0.25, 0.1939], ["Ba", "4c", 0.3395, 0.25, 0.9148], ["Si", "4c", 0.2716, 0.25, 0.5794], ["O", "4c", 0.1944, 0.25, 0.4284], ["O", "4c", 0.4885, 0.25, 0.5848], ["O", "8d", 0.1918, 0.0184, 0.6497]], "relaxed_in": "r²SCAN+D4", "starting_structure": "a calculated one from the Materials Project", "before_relaxation": {"space_group": "Pnma", "cell": {"a": 7.559, "b": 5.828, "c": 10.284}, "sites": [["Ba", "4c", 0.0081, 0.25, 0.1937], ["Ba", "4c", 0.3398, 0.25, 0.9149], ["Si", "4c", 0.2717, 0.25, 0.5801], ["O", "4c", 0.1927, 0.25, 0.4303], ["O", "4c", 0.4873, 0.25, 0.5839], ["O", "8d", 0.1935, 0.0198, 0.6509]]}}, "notes_on_the_results": {"notes": ["Relaxed Ba₂SiO₄: space group Pnma, 28 atoms in the primitive cell, 15.84 Å³ per atom, 5.49 g/cm³", "Neighbours: Ba1 has 9 O at 2.67 to 3.10 Å. Ba2 has 10 O at 2.63 to 3.22 Å [1 more O at 3.55 Å]. Si has 4 O (3 at 1.63 and 1 at 1.65 Å) [SiO₄ tetrahedron, angles 106 to 113°]. O1 has 1 Si at 1.65 Å and 5 Ba at 2.67 to 3.11 Å. O2 has 1 Si at 1.63 Å and 4 Ba (1 at 2.63, 1 at 2.85 and 2 at 3.10 Å). O3 has 1 Si at 1.63 Å and 5 Ba at 2.69 to 3.22 Å. The shortest Ba–Si distance is 3.24 Å and Ba–Ba 3.78 Å.", "Formation energy: −3.307 eV per atom, from bcc Ba (space group Im-3m), Si (space group Fd-3m) and O₂ molecules.", "Magnetism: no moments survive from a start with parallel spins.", "Band gap (r²SCAN+D4): 5.43 eV, direct, at Γ."]}, "run_times": {"this_calculation": ["r²SCAN+D4 single point (28 atoms, 24 k-points, spin-polarised): 1.8 min on 4 vCPUs (Intel Xeon).", "r²SCAN+D4 single point (28 atoms, 90 k-points): 7 s on 16 vCPUs (AMD EPYC).", "r²SCAN+D4 relaxation (28 atoms, 24 k-points, 6 steps): 34 s on 16 vCPUs (Intel Xeon).", "r²SCAN+D4 single point with band energies (28 atoms, 24 k-points, bands at 57 k-points): 15 s on 16 vCPUs (AMD EPYC).", "r²SCAN+D4 single point with band energies (28 atoms, 24 k-points, bands at 4 k-points): 32 s on 4 vCPUs (Intel Xeon).", "Together these used 24 vCPU-minutes."]}}